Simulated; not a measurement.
{"formula": "Ba2LaTi2O7", "space_group": "I4/mmm", "property": "magnetic moments under pressure", "method": {"name": "r²SCAN+U (U = 1.4 eV on Ti), from cells of slightly less and more volume with the shape and atoms relaxed, at 0 K", "program": "dft", "known_error": "In our tests of r²SCAN on three strongly magnetic metals, the net moment's fall with pressure was within 12% of the measured one in two of them, but three times too small in YFe₂, and in 29 crystals whose d ln m/d ln V was 1 or more, another meta-GGA found no magnetic order in half, and typically differed by a factor of two in the rest."}, "notes": ["The remaining notes are on the crystal's structure and ground state.", "r²SCAN+U can choose the wrong magnetic order, or give one to a crystal that really has none.", "A U can give moments to a compound with one d electron that really has none, as it does the metal SrVO₃, and VO₂, whose ions really pair."], "caution": "The crystal's structure or ground state is in some doubt; see the notes after the results.", "structure": {"cell": {"a": 4.008, "c": 21.002}, "sites": [["Ba", "4e", 0, 0, 0.182], ["La", "2a", 0, 0, 0], ["Ti", "4e", 0, 0, 0.4063], ["O", "2b", 0, 0, 0.5], ["O", "4e", 0, 0, 0.3129], ["O", "8g", 0, 0.5, 0.0869]], "relaxed_in": "r²SCAN+U (U = 1.4 eV on Ti)", "starting_structure": "a calculated one, made by putting other elements into a structure from the Materials Project or the Crystallography Open Database and relaxing it with the learned potential PET-OMat"}, "values": {"log_moment_slope_with_log_volume": 0.9, "hydrostatic_bulk_modulus_GPa": 136}, "ground_state": {"method": "r²SCAN+U", "program": "dft", "energy_above_hull_meV_per_atom": 8, "magnetic_order": "antiferromagnetic"}, "notes_on_the_results": {"notes": ["With 2% less and more volume (steps of 0.02 in ln V), and the shape and atoms relaxed, in the same magnetic order, the pressure changes by +2.88 and −2.54 GPa, which is a bulk modulus of 136 GPa. Each 1% of volume changes a by 0.30% and c by 0.40%.", "The integral of the spin density's size, which is 0.08 μB per atom, changes by −1.85% when squeezed and by +1.75% when stretched, so d ln m/d ln V is 0.90.", "The remaining notes are on the crystal's structure and ground state.", "In its magnetic order, a distortion strains the crystal by up to 0.4%, which is averaged out in the structure that is given.", "The ground state's Fermi level lies about 0.8 eV above a gap of about 2.6 eV, with 2 electrons between them for every 24 atoms.", "The crystal comes out as a metal with its U, which suits insulators: a U favours moments, and an order of charges or orbitals that would open a gap can be missed."]}, "run_times": {"this_property": ["r²SCAN+U relaxation in a fixed cell, 7 runs (24 atoms, 320 k-points, spin-polarised): from 54 s (2 steps) to 2.5 min (6 steps) on 16 vCPUs (AMD EPYC), summing to 11 min."]}}